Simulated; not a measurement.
{"formula": "Hf2V3Ru", "space_group": "P6_3/mmc", "property": "plasma frequency and Fermi velocity", "method": {"name": "r²SCAN", "program": "The DFT code and BoltzTraP2 26.3.1", "known_error": "In our tests on 28 metals, its plasma frequencies missed the measured ones by 13% in the median and were mostly too high, most of all in the magnets Fe and FeSn, at 1.7 and 2.6 times the measured."}, "notes": ["BoltzTraP2 interpolated the bands from 105 irreducible k-points. The sums over the Fermi surface are at 300 K, without spin–orbit coupling. The plasma frequency is Drude's, unscreened. All electrons are taken to have one mean free path λ, which isn't calculated. Correlations that make electrons heavier are left out."], "values": {"plasma_frequency_eV": 2.68, "rms_fermi_velocity_1e5_m_per_s": 2.75, "resistivity_times_mean_free_path_1e-16_ohm_m2": 20.2, "lowest_plasma_frequency_eV": 2.08, "highest_plasma_frequency_eV": 2.94, "resistivity_times_mean_free_path_along_best_axis_1e-16_ohm_m2": 16.8, "resistivity_times_mean_free_path_along_worst_axis_1e-16_ohm_m2": 34.1}, "structure": {"cell": {"a": 5.224, "c": 8.179}, "sites": [["Hf", "4f", "1/3", "2/3", 0.0605], ["V", "6h", 0.8302, 0.6604, 0.25], ["Ru", "2a", 0, 0, 0]], "relaxed_in": "r²SCAN", "starting_structure": "a calculated one from the Materials Project"}, "ground_state": {"method": "r²SCAN", "program": "dft", "energy_above_hull_meV_per_atom": 9, "magnetic_order": "none"}, "notes_on_the_results": {"notes": ["The plasma frequency is 2.94 eV in the ab plane and 2.08 along c, with a root mean square of 2.68. On their own k-mesh, these sums have 0.58 states per eV and atom at the Fermi level.", "The resistivity times λ is 16.8 × 10⁻¹⁶ Ω m² in the ab plane and 34.1 along c, with a harmonic mean of 20.2.", "The remaining notes are on the crystal's structure and ground state.", "The crystal lies 9 meV per atom above another structure of this formula, one from Alexandria in space group R-3m."]}, "run_times": {"this_property": ["r²SCAN single point with band energies (12 atoms, 320 k-points, bands at 48 k-points): 30 s on 4 vCPUs (Intel Xeon).", "r²SCAN single point with band energies, 2 runs (12 atoms, 320 k-points): 16 s (bands at 105 k-points) and 26 s (bands at 320 k-points) on 16 vCPUs (Intel Xeon).", "BoltzTraP2, band interpolation and Boltzmann transport, 2 runs (12 atoms): 3 s (10 bands, 48 irreducible k-points) and 4 s (8 bands, 105 irreducible k-points) on 4 vCPUs (Intel Xeon).", "Together these used 14 vCPU-minutes."]}}